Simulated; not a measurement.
{"formula": "TiPTe", "space_group": "Immm", "property": "relaxed structure and formation energy", "method": {"name": "r²SCAN", "program": "dft", "known_error": "On compounds other than oxides and halides in our tests, it missed measured formation enthalpies by 0.06 eV per atom and volumes by 1.6% on average. Its competing phases and elements may have used any of our builds. Put on one zero, their energies agreed within 0.13 meV per atom in nine of ten, but about one magnetic run in fifty ended in another state."}, "notes": ["A learned potential took the relaxation's first steps, and DFT finished it. No distortion of lower symmetry was looked for, except any that an order of spins or orbitals brings, so the crystal may be unstable against one.", "The values with spin–orbit coupling rest on a further run, with no atom moved. All the others leave it out.", "The hull is built from a list of measured and predicted phases of these elements, in the same method. Most of those were relaxed by a learned potential and then loosely by DFT, which in a few left the potential's cell as it was.", "In our tests the cohesive energies of 22 transition metals missed by 0.4 eV per atom on average, and a compound carries its elements' errors in proportion.", "The states at the Fermi level are averaged over about 0.1 eV.", "Our list of phases has no other structure of this formula, so none was compared."], "values": {"formation_energy_eV_per_atom": -0.808, "energy_above_hull_meV_per_atom": 68, "cohesive_energy_eV_per_atom": 4.26, "band_gap_eV": 0.0, "states_at_fermi_level_per_eV_per_atom": 0.1, "unenhanced_sommerfeld_coefficient_mJ_per_K2_per_mol_of_atoms": 0.23, "density_g_per_cm3": 5.65, "volume_Å3_per_atom": 20.24, "magnetic_order": "none", "formation_energy_with_spin_orbit_eV_per_atom": -0.806, "band_gap_with_spin_orbit_eV": 0.0, "states_at_fermi_level_with_spin_orbit_per_eV_per_atom": 0.08, "dimensions_of_bonding": 3, "is_polar": false, "nearest_neighbours_Å": {"P–P": 2.19, "Ti–P": 2.56, "Ti–Te": 2.84}, "neighbours": {"Ti": "4 P at 2.56 Å, 4 Te (2 at 2.84 and 2 at 2.93 Å) and 1 Ti at 3.02 Å", "P": "1 P at 2.19 Å and 4 Ti at 2.56 Å", "Te": "4 Ti (2 at 2.84 and 2 at 2.93 Å)"}, "lowest_mixture_of_other_formulas": [{"formula": "TiP", "space_group": "P6_3/mmc", "share_of_atoms": 0.667, "formation_energy_eV_per_atom": -1.314, "structure_is_from": "the Materials Project"}, {"formula": "Te", "share_of_atoms": 0.333}], "energy_above_that_mixture_meV_per_atom": 68}, "structure": {"cell": {"a": 3.52, "b": 5.468, "c": 12.62}, "sites": [["Ti", "4i", 0, 0, 0.3805], ["P", "4g", 0, 0.3, 0], ["Te", "4j", 0.5, 0, 0.2038]], "relaxed_in": "r²SCAN", "before_relaxation": {"source": "a calculated one from the Alexandria database", "space_group": "Immm", "cell": {"a": 3.514, "b": 5.415, "c": 12.68}, "sites": [["Ti", "4i", 0, 0, 0.3811], ["P", "4g", 0, 0.2954, 0], ["Te", "4j", 0.5, 0, 0.2036]]}}, "notes_on_the_results": {"notes": ["Through its 4 P and 4 Te, Ti shares faces with 3 Ti, edges with 6 Ti, and corners with 2 Ti.", "The formation energy is relative to ω-Ti (lower in r²SCAN than its usual form), black P (measured enthalpies usually start from red P or else from white P, which lies higher) and trigonal Te.", "The relaxed crystal is itself among the listed phases, one built by analogy.", "No lower state came from starting with parallel spins.", "It has no gap, as the valence and conduction bands overlap, by at least 0.29 eV.", "With spin–orbit coupling it has no gap, as the valence and conduction bands overlap by at least 0.17 eV. Without it there is none, as they overlap by at least 0.29 eV. The two overlaps come from different k-points, so a change in them needn't all be the coupling's."]}, "run_times": {"relaxation_and_ground_state": ["The learned potential PET-MAD, first guess at the structure, which DFT may not use (6 atoms): 13 s on 4 vCPUs (AMD EPYC).", "r²SCAN single point, 5 runs (6 atoms): from 7 s (320 k-points, light settings) to 16 s (768 k-points) on 4 vCPUs (AMD EPYC), summing to 58 s.", "r²SCAN relaxation (6 atoms, 432 k-points, 6 steps): 11 s on 16 vCPUs (AMD EPYC).", "r²SCAN single point with band energies, 2 runs (6 atoms, 432 k-points): 10 s (bands at 307 k-points) and 14 s (bands at 980 k-points) on 16 vCPUs (AMD EPYC).", "r²SCAN single point with band energies, 2 runs (6 atoms, 432 k-points): 10 s (bands at 10 k-points) and 11 s (bands at 35 k-points) on 4 vCPUs (AMD EPYC).", "r²SCAN single point with density of states (6 atoms, 243 k-points, 1,944-point k-mesh for the density of states): 8 s on 16 vCPUs (AMD EPYC).", "r²SCAN+SOC single point with density of states (6 atoms, 243 k-points, 1,944-point k-mesh for the density of states): 22 s on 16 vCPUs (AMD EPYC).", "r²SCAN+SOC single point with band energies (6 atoms, 243 k-points, bands at 12 k-points): 8 s on 16 vCPUs (AMD EPYC).", "Together these used 26 vCPU-minutes."]}}